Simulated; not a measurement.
{"formula": "Cs2H6TeO6Cl2", "space_group": "P2_1/c", "property": "effective masses", "method": {"name": "r²SCAN without spin–orbit coupling or phonons, as the bare bands' conductivity masses, averaged over each edge's carriers at 300 K", "program": "The DFT code and BoltzTraP2 26.3.1", "known_error": "We have no test on bands as narrow as its holes', whose masses depend strongly on the functional, and whose real carriers often hop as small polarons, while in our tests the electrons' masses of 12 semiconductors were 8% off HSE06's."}, "notes": ["A carrier's mass is the harmonic mean over directions.", "The distance to the next band is the least at one k-point, among the states within 0.1 eV of the edge.", "The remaining notes are on the crystal's structure and ground state.", "The gap in r²SCAN is typically 20 to 30% too narrow, by our tests."], "values": {"electron_mass_mₑ": 0.92, "electron_masses_by_direction_mₑ": {"at 2° from c": 0.85, "along b": 0.95, "at 2° from the normal to the bc plane": 0.98}, "electron_density_of_states_mass_mₑ": 0.87, "effective_density_of_conduction_states_at_300_K_per_cm3": 2e+19, "conduction_bottom_at": "Γ", "distance_to_the_next_conduction_band_eV": 0.33, "hole_mass_mₑ": 14, "hole_masses_by_direction_mₑ": {"at 6° from the normal to the ab plane": 8.2, "along b": 17, "at 6° from a": 29}, "hole_density_of_states_mass_mₑ": 14, "effective_density_of_valence_states_at_300_K_per_cm3": 1.3e+21, "valence_top_at": "Γ", "distance_to_the_next_valence_band_eV": 0.0}, "structure": {"cell": {"a": 6.282, "b": 11.191, "c": 7.923, "beta": 107.83}, "sites": [["Cs", "4e", 0.2417, 0.1301, 0.5577], ["H", "4e", 0.1556, 0.6429, 0.3315], ["H", "4e", 0.2188, 0.6534, 0.6999], ["H", "4e", 0.3821, 0.0795, 0.0744], ["Te", "2a", 0, 0, 0], ["Cl", "4e", 0.3774, 0.6692, 0.1877], ["O", "4e", 0.0168, 0.6406, 0.3654], ["O", "4e", 0.1733, 0.5723, 0.7213], ["O", "4e", 0.2643, 0.0674, 0.9613]], "relaxed_in": "r²SCAN", "starting_structure": "a measured one from the Crystallography Open Database"}, "ground_state": {"method": "r²SCAN", "program": "dft", "energy_above_hull_meV_per_atom": 0, "magnetic_order": "none"}, "run_times": {"this_property": ["r²SCAN single point with band energies, 5 runs (34 atoms, 20 k-points): from 17 s (bands at 38 k-points) to 41 s (bands at 320 k-points) on 16 vCPUs (AMD EPYC), summing to 2.4 min.", "r²SCAN single point with band energies (34 atoms, 20 k-points, bands at 1 k-point): 17 s on 4 vCPUs (AMD EPYC).", "BoltzTraP2, band interpolation and Boltzmann transport (34 atoms, 14 bands, 409 irreducible k-points): 5 s on 4 vCPUs (Intel Xeon).", "Together these used 40 vCPU-minutes."]}}